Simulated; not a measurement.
{"formula": "SrMgBi2", "space_group": "I4/mmm", "property": "electric field gradients and quadrupole couplings", "method": {"name": "r²SCAN+rVV10", "program": "dft", "known_error": "In our tests on 74 crystals, 83 quadrupole couplings of various elements lay typically 10% from the measured ones, and within 25% four times in five, though small ones can be far off."}, "notes": ["The gradients are for atoms at rest. Vzz is the tensor's principal value of largest size. A coupling is the size of eQVzz/h, for the isotope's tabulated quadrupole moment Q (Stone, IAEA, INDC(NDS)-0833, 2021, and for Bi arXiv:2503.19488). A site's number counts its element's sites in the structure's order. The gradients are calculated with harder PAW data than usual, which can change the gradients at elements other than Bi by about a tenth.", "Spin–orbit coupling is left out, which can move the gradients at and beside Bi. In our tests it moved some heavy elements' by next to nothing, and Bi's in Bi₂Se₃ by over half."], "caution": "Some of these results are doubtful; see the notes after them.", "structure": {"cell": {"a": 4.596, "c": 23.879}, "sites": [["Sr", "4e", 0, 0, 0.111], ["Mg", "4d", 0, 0.5, 0.25], ["Bi", "4c", 0, 0.5, 0], ["Bi", "4e", 0, 0, 0.3282]], "relaxed_in": "r²SCAN+rVV10", "starting_structure": "a calculated one, made by putting other elements into a structure from the Materials Project or the Crystallography Open Database and relaxing it with the learned potential PET-OMat"}, "values": {"sites": {"Sr": {"Vzz_1e21_V_per_m2": 0.63, "asymmetry": 0.0, "isotope": "87Sr", "quadrupole_coupling_size_MHz": 4.65, "highest_NQR_line_MHz": 0.774}, "Mg": {"Vzz_1e21_V_per_m2": 0.07, "asymmetry": 0.0, "isotope": "25Mg", "quadrupole_coupling_size_MHz": 0.348, "highest_NQR_line_MHz": 0.104}, "Bi1": {"Vzz_1e21_V_per_m2": -109, "asymmetry": 0.3, "Vzz_axis": "along c", "isotope": "209Bi", "quadrupole_coupling_size_MHz": 1107, "highest_NQR_line_MHz": 183}, "Bi2": {"Vzz_1e21_V_per_m2": 13.0, "asymmetry": 0.0, "Vzz_axis": "along c", "isotope": "209Bi", "quadrupole_coupling_size_MHz": 133, "highest_NQR_line_MHz": 22.1}}}, "ground_state": {"method": "r²SCAN+rVV10", "program": "dft", "energy_above_hull_meV_per_atom": 12, "magnetic_order": "none"}, "notes_on_the_results": {"notes": ["By Löwdin's projections, Bi1's p orbital along the axis of Vzz holds 1.48 electrons, and the two across it 0.96 each on average; Bi2's p orbital along the axis of Vzz holds 1.47 electrons, and the two across it 1.49 each on average. These counts move charge from anions to cations, so they compare only between sites with like neighbours, and to about 0.03 electron. In our tests such counts followed large changes of a gradient, but not always those of about 10%.", "At Sr and Mg, a coarser mesh of k-points may change the gradient by up to a quarter, or by 0.04 × 10²¹ V/m² where it is small."]}, "run_times": {"this_property": ["r²SCAN+rVV10 single point with electric field gradients, 2 runs (8 atoms, 800 eV cutoff): 31 s (800 k-points) and 53 s (1,600 k-points) on 16 vCPUs.", "r²SCAN+rVV10 single point (8 atoms, 512 k-points): 31 s on 4 vCPUs (AMD EPYC).", "Together these used 24 vCPU-minutes."]}}